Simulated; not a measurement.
{"formula": "Ca3GeTe4", "space_group": "Pmn2_1", "property": "spin–orbit splittings at the band edges", "method": {"name": "r²SCAN with spin–orbit coupling", "program": "dft", "known_error": "In our tests on 11 semiconductors with no atom heavier than tellurium, r²SCAN's split-off energies were typically 5% under the measured ones (in Carrier and Wei, arXiv:cond-mat/0403409), while its gaps are usually too narrow, and its spin splittings have had only one test against measurement (Sakano et al., arXiv:1205.3005)."}, "notes": ["The bands, and so the gap, were made self-consistent with spin–orbit coupling, with no atom moved.", "Coordinates of k are in the reciprocal axes of the conventional cell.", "The remaining notes are on the crystal's structure and ground state.", "The gap in r²SCAN+rVV10 is typically 20 to 30% too narrow, by our tests.", "With spin–orbit coupling a gap in r²SCAN+rVV10 is usually too narrow, so it needn't be nearer the real one than the gap without."], "structure": {"cell": {"a": 12.582, "b": 6.309, "c": 6.31}, "sites": [["Ca", "2a", 0, 0.2454, 0], ["Ca", "4b", 0.25, 0.2491, 0.4967], ["Ge", "2a", 0, 0.7849, 0.5355], ["Te", "2a", 0, 0.2264, 0.5021], ["Te", "2a", 0, 0.7479, 0.977], ["Te", "4b", 0.2441, 0.7497, 0.4975]], "relaxed_in": "r²SCAN+rVV10", "starting_structure": "a calculated one from the Alexandria database"}, "values": {"r²SCAN_gap_without_the_coupling_eV": 1.77, "r²SCAN_gap_with_the_coupling_eV": 1.57, "valence_top_at": "near k = (0, 0.02, 0)", "conduction_bottom_at": "near k = (0, 0.49, 0.49)", "valence_spin_splitting_meV": 15, "valence_spin_splitting_coefficient_α_eV_Å": 0.36, "conduction_spin_splitting_meV": 7}, "ground_state": {"method": "r²SCAN+rVV10", "program": "dft", "energy_above_hull_meV_per_atom": 38, "magnetic_order": "none"}, "notes_on_the_results": {"notes": ["Without the coupling, neither edge is a threefold level that lies clear of the other bands, so no split-off energy is given.", "Spins at the valence edge: the band's two branches lie 15 meV apart. The edge lies 0.021 Å⁻¹ from Γ, where time reversal makes them meet, and 2.7 meV higher than the band there. Near Γ they part by 2αk, with a linear coefficient α of 0.36 eV Å along [0 1 0] and next to nothing across it. The spins keep mostly to one axis, along [1 0 0]. Their component along it makes up 100% of their squared length, with each direction of k weighted by its splitting squared. Rashba's pattern makes up 50% of the spins' squared length, with the same weights.", "Spins at the conduction edge: the band's two branches lie 6.8 meV apart. The edge lies 0.015 Å⁻¹ from the zone-boundary point k = (0, 0.5, 0.5), where time reversal makes them meet, and 2.1 meV lower than the band there. At that point the level is fourfold, or nearly, so no one linear coefficient describes it. In the directions that were tried, a step of 0.004 Å⁻¹ parts the two levels nearest the gap as an α of up to 0.20 eV Å would, which doesn't count."]}, "run_times": {"this_property": ["r²SCAN single point, 2 runs (16 atoms): 12 s (18 k-points) and 36 s (72 k-points) on 4 vCPUs (Intel Xeon).", "r²SCAN single point with band energies (16 atoms, 18 k-points, bands at 48 k-points): 20 s on 16 vCPUs (AMD EPYC).", "r²SCAN single point with band energies (16 atoms, 18 k-points, bands at 17 k-points): 27 s on 4 vCPUs (Intel Xeon).", "r²SCAN+SOC single point with band energies (16 atoms, 18 k-points, with a search for the band edges over many further k-points): 2.8 min on 16 vCPUs (AMD EPYC).", "Together these used 55 vCPU-minutes."]}}